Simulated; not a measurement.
{"material": "amorphous SiO₂/largely crystalline HfO₂ with an oxide layer of 75% Mo and 25% In", "family": "dipole layers between amorphous silica and largely crystalline hafnia", "design": {"dopant": "Mo", "codopant": "In", "share": 25}, "added_cations_1e14_per_cm2": {"In": 1.81, "Mo": 5.44}, "method": "Learned potentials made this structure. NEP89 quenched the two films, and PET-MAD relaxed them, and then, with every mass set to 25 u, melted the middle of the stack at 5000 K, held it at 3200 K for 4.5 ps, cooled it to 1400 K in 9 ps and then to 100 K, and relaxed it. r²SCAN at 500 eV (PAW, Γ point, dipole correction) then relaxed it for up to 12 steps, towards 0.12 eV/Å. Atoms tagged 0 stayed where the potentials put them, and those tagged 2 moved as one body. The undoped stacks' and crystalline oxides' values were calculated beforehand in the DFT code, with the same PAW files. A threshold shift is the vacuum step of a blank, which is the same stack with a layer of HfO₂, less this stack's.", "check_against_measurements": "This method missed its check: for six elements, differences between mean shifts were 0.32 V off, where 0.25 was allowed and predicting no change gives 0.44. That supports a large change's direction, and not its size. The other quantities are unchecked. No measured shift was compared for In. No measured shift was compared for Mo.", "limits": "There is no silicon channel, gate metal or fixed charge, and the layer was put at the interface by hand. The potentials have no explicit long-range electrostatics. PET-MAD's energies favour large dipoles more than r²SCAN's do, so it probably exaggerates differences between layers. The slab's free faces can set its gap. The melt's height is fixed by an assumed volume for each oxide, which the added thickness mostly repeats.", "note": "This is one small glass. Its step scatters from glass to glass by 0.6 to 1.2 V, depending on the layer, so only the mean of many is a prediction. A state's shares are as the DFT code divides it among the atoms, and another division would give other shares.", "zero_of_the_shifts": "The blank only adds HfO₂ to HfO₂, which should shift nothing, yet its vacuum step lies 0.26 ± 0.05 V from that of the stack with no layer, for an unknown cause. So the zero of these shifts is unsure by about that much, and those from the blank were mostly more negative than the measured ones.", "threshold_shift_of_all_cells_V": {"mean": -0.289, "standard_error": 0.073, "cells": 125, "mean_from_the_stack_with_no_layer": -0.028}, "r2SCAN": {"vacuum_step_hafnia_less_silica_eV": -1.093, "slab_gap_eV": 2.575, "highest_filled_state_shares": {"O": 0.95, "Si": 0.0, "Hf": 0.05, "Mo": 0.0, "In": 0.0}, "lowest_empty_state_shares": {"O": 0.4, "Si": 0.0, "Hf": 0.04, "Mo": 0.56, "In": 0.0}, "threshold_shift_V": 0.125, "largest_force_left_eV_per_angstrom": 0.335, "dopants": {"In": {"effective_coordination_number": 4.74, "oxygen_bond_angstrom": 2.113, "share_of_its_oxygens_on_Si": 0.2, "share_of_its_oxygens_on_Hf": 0.4}, "Mo": {"effective_coordination_number": 3.87, "oxygen_bond_angstrom": 1.777, "share_of_its_oxygens_on_Si": 0.08, "share_of_its_oxygens_on_Hf": 0.5}}, "Si_O_Si_bridges": 46, "oxygens_on_one_Si": 4, "O_O_bonds": 0}, "structure_from_the_learned_potentials": {"cell_angstrom": [10.5, 10.5, 31.0], "elements": "O O O Si O O Si O O Si Si Si O O Si Si O Si O Si O Si Si Si O O Si O Si O O O Si Si O O Si O O Si O O Si O O O O O O O O O O Si O Si Si O O Si O O O O O O O O Si O O O O Hf Hf O O O O O O O O Hf Hf O O Hf O O O Hf O O O O Hf Hf O O O O Hf O Hf O O O Hf O Hf Hf O O O O O Hf Hf Hf O O O Hf Hf O O Hf O Hf O O O Hf O Hf O O O O Hf O Hf O O O O O Mo O O O O Mo O O O Mo O O O O Mo Mo In O O In Mo O O O O", "tags": "01101111001111000100001000001101110101111011110100001100111001111000101021211221222121121211111111222211122221221211122112212211122222112112221111111111111111111111111111111", "positions_angstrom": [[9.99, 1.163, 5.66], [6.907, 1.397, 11.119], [3.79, 9.253, 13.649], [6.334, 0.602, 7.45], [10.151, 8.305, 9.622], [6.834, 6.682, 12.753], [3.431, 7.983, 14.601], [0.443, 9.555, 11.631], [8.33, 4.993, 8.153], [7.31, 4.896, 9.417], [0.05, 1.729, 9.56], [4.3, 8.46, 10.205], [8.205, 9.575, 11.004], [0.136, 2.902, 10.716], [10.016, 8.405, 8.041], [2.273, 7.023, 7.27], [2.165, 5.665, 6.372], [8.127, 6.355, 11.834], [5.89, 4.426, 8.737], [10.462, 2.546, 6.45], [2.137, 4.033, 8.442], [7.879, 7.685, 6.227], [3.792, 3.984, 11.88], [8.198, 4.75, 6.536], [9.816, 9.944, 7.54], [5.176, 10.099, 6.898], [4.969, 8.501, 7.12], [7.59, 0.715, 6.432], [5.866, 1.987, 12.174], [7.385, 6.205, 10.354], [8.616, 7.689, 7.665], [6.631, 2.823, 13.379], [9.744, 4.269, 10.74], [9.626, 8.786, 11.075], [2.608, 6.528, 8.796], [8.257, 3.788, 10.179], [9.007, 10.452, 6.215], [1.198, 2.438, 15.372], [2.806, 4.724, 10.844], [7.749, 0.398, 10.195], [2.714, 0.354, 11.914], [3.49, 7.952, 6.676], [5.21, 6.526, 12.555], [9.219, 7.535, 11.994], [9.14, 1.05, 9.809], [4.687, 2.746, 11.336], [8.546, 9.016, 5.464], [9.143, 5.066, 12.056], [6.987, 0.029, 8.815], [0.841, 7.789, 7.32], [8.214, 6.169, 5.693], [1.482, 3.083, 6.089], [4.595, 7.183, 11.179], [4.12, 10.248, 12.464], [6.249, 7.796, 6.382], [5.566, 3.624, 7.338], [1.94, 5.189, 9.558], [2.849, 4.591, 16.097], [1.273, 0.687, 9.745], [2.477, 4.132, 6.857], [10.492, 2.224, 8.032], [4.965, 4.953, 12.364], [4.917, 9.664, 11.134], [2.701, 8.926, 10.125], [4.433, 6.879, 13.914], [5.664, 2.043, 7.65], [4.088, 3.887, 6.71], [4.992, 8.235, 8.709], [1.776, 10.095, 10.84], [6.736, 4.058, 6.289], [0.348, 5.298, 10.0], [9.41, 3.754, 6.106], [3.548, 0.429, 23.523], [8.471, 7.453, 21.445], [2.136, 5.686, 24.008], [6.695, 6.072, 15.423], [8.006, 3.765, 19.668], [8.757, 2.187, 25.487], [8.759, 9.183, 25.488], [2.316, 5.62, 21.933], [1.021, 0.436, 23.722], [6.272, 3.937, 23.723], [0.699, 9.187, 25.534], [9.035, 4.145, 21.399], [10.052, 0.435, 25.115], [2.557, 2.222, 21.686], [4.665, 6.03, 21.02], [2.137, 9.186, 24.008], [5.142, 3.407, 15.885], [8.758, 5.687, 25.49], [0.171, 4.691, 18.623], [3.3, 0.347, 21.154], [7.842, 2.173, 21.759], [7.634, 0.392, 19.652], [2.401, 9.186, 21.925], [6.835, 8.128, 17.384], [4.107, 3.978, 17.776], [8.051, 9.044, 18.85], [8.8, 7.43, 23.53], [3.507, 9.183, 25.481], [8.8, 0.431, 23.531], [0.698, 2.187, 25.535], [3.161, 7.409, 21.262], [2.908, 2.267, 17.539], [8.886, 4.053, 17.746], [6.273, 0.438, 23.722], [3.547, 3.933, 23.524], [1.019, 3.936, 23.72], [4.8, 7.436, 25.109], [9.36, 5.464, 16.391], [7.388, 9.187, 24.015], [2.135, 2.187, 24.007], [1.553, 7.179, 19.926], [5.946, 2.186, 25.536], [10.457, 1.055, 20.619], [9.415, 7.484, 18.294], [3.615, 0.788, 15.451], [4.8, 0.435, 25.108], [10.052, 3.935, 25.114], [1.224, 2.364, 19.786], [4.055, 8.489, 19.867], [1.022, 7.435, 23.721], [6.273, 7.437, 23.724], [3.623, 4.172, 21.392], [4.8, 3.935, 25.108], [5.947, 5.685, 25.536], [9.702, 6.038, 20.654], [6.424, 2.102, 20.076], [7.48, 5.63, 21.846], [7.387, 2.187, 24.014], [3.505, 2.184, 25.478], [3.507, 5.687, 25.479], [0.7, 5.685, 25.534], [10.052, 7.435, 25.114], [1.266, 6.766, 17.325], [8.842, 0.32, 21.368], [3.549, 7.431, 23.523], [7.592, 9.236, 22.02], [9.383, 8.971, 20.366], [8.797, 3.934, 23.531], [7.388, 5.686, 24.016], [5.947, 9.188, 25.536], [6.294, 5.493, 19.871], [5.565, 3.761, 20.919], [1.884, 7.617, 14.36], [2.921, 3.86, 19.514], [4.514, 10.278, 17.82], [1.341, 10.364, 16.815], [3.15, 0.558, 17.046], [5.118, 0.859, 13.039], [3.755, 8.222, 16.158], [10.219, 2.233, 17.887], [5.118, 0.912, 20.844], [10.237, 0.763, 16.726], [6.399, 0.934, 15.604], [8.978, 7.71, 15.454], [5.656, 2.961, 18.435], [6.541, 2.561, 15.248], [9.598, 0.925, 15.185], [0.304, 3.567, 21.063], [0.696, 4.956, 14.341], [4.855, 5.802, 18.348], [7.818, 6.743, 16.466], [1.967, 3.836, 14.756], [0.375, 6.823, 15.383], [7.979, 3.072, 16.217], [2.36, 0.696, 19.482], [4.651, 8.006, 17.959], [0.355, 6.507, 18.828], [2.919, 3.494, 13.188], [9.125, 10.11, 17.461], [7.489, 5.522, 18.013], [7.092, 7.454, 19.937]]}, "structure_after_r2SCAN": {"cell_angstrom": [10.5, 10.5, 31.0], "elements": "O O O Si O O Si O O Si Si Si O O Si Si O Si O Si O Si Si Si O O Si O Si O O O Si Si O O Si O O Si O O Si O O O O O O O O O O Si O Si Si O O Si O O O O O O O O Si O O O O Hf Hf O O O O O O O O Hf Hf O O Hf O O O Hf O O O O Hf Hf O O O O Hf O Hf O O O Hf O Hf Hf O O O O O Hf Hf Hf O O O Hf Hf O O Hf O Hf O O O Hf O Hf O O O O Hf O Hf O O O O O Mo O O O O Mo O O O Mo O O O O Mo Mo In O O In Mo O O O O", "tags": "01101111001111000100001000001101110101111011110100001100111001111000101021211221222121121211111111222211122221221211122112212211122222112112221111111111111111111111111111111", "positions_angstrom": [[9.99, 1.163, 5.66], [7.015, 1.433, 11.06], [4.339, 9.096, 13.478], [6.334, 0.602, 7.45], [10.176, 8.31, 9.619], [6.859, 6.789, 12.692], [3.597, 7.976, 14.4], [0.462, 9.594, 11.628], [8.33, 4.993, 8.153], [7.31, 4.896, 9.417], [0.091, 1.736, 9.568], [4.318, 8.554, 10.165], [8.217, 9.546, 10.988], [0.116, 2.912, 10.72], [10.016, 8.405, 8.041], [2.273, 7.023, 7.27], [2.165, 5.665, 6.372], [8.158, 6.393, 11.805], [5.89, 4.426, 8.737], [10.462, 2.546, 6.45], [2.137, 4.033, 8.442], [7.879, 7.685, 6.227], [3.943, 4.037, 11.75], [8.198, 4.75, 6.536], [9.816, 9.944, 7.54], [5.176, 10.099, 6.898], [4.969, 8.501, 7.12], [7.59, 0.715, 6.432], [5.962, 2.035, 12.082], [7.442, 6.229, 10.318], [8.616, 7.689, 7.665], [6.751, 2.96, 13.202], [9.737, 4.28, 10.737], [9.662, 8.805, 11.068], [2.608, 6.528, 8.796], [8.252, 3.788, 10.177], [9.007, 10.452, 6.215], [1.357, 2.86, 15.304], [2.83, 4.722, 10.818], [7.801, 0.374, 10.164], [2.79, 0.247, 12.045], [3.49, 7.952, 6.676], [5.256, 6.548, 12.422], [9.293, 7.536, 11.985], [9.225, 0.966, 9.792], [4.736, 2.722, 11.24], [8.546, 9.016, 5.464], [9.135, 5.079, 12.051], [6.987, 0.029, 8.815], [0.841, 7.789, 7.32], [8.214, 6.169, 5.693], [1.482, 3.083, 6.089], [4.611, 7.302, 11.138], [4.299, 10.262, 12.411], [6.249, 7.796, 6.382], [5.566, 3.624, 7.338], [1.94, 5.195, 9.551], [2.972, 5.04, 15.966], [1.367, 0.773, 9.829], [2.477, 4.132, 6.857], [10.492, 2.224, 8.032], [5.202, 5.0, 11.976], [4.981, 9.808, 10.974], [2.719, 8.984, 10.111], [4.3, 6.637, 13.72], [5.664, 2.043, 7.65], [4.088, 3.887, 6.71], [4.992, 8.235, 8.709], [1.828, 10.128, 10.896], [6.736, 4.058, 6.289], [0.352, 5.301, 10.0], [9.41, 3.754, 6.106], [3.789, 0.901, 23.188], [8.713, 7.938, 21.112], [2.377, 6.158, 23.673], [6.728, 6.586, 15.254], [8.242, 4.242, 19.363], [8.997, 2.659, 25.152], [8.999, 9.655, 25.154], [2.531, 6.07, 21.587], [1.262, 0.908, 23.388], [6.513, 4.409, 23.388], [0.94, 9.659, 25.2], [9.267, 4.632, 21.073], [10.293, 0.907, 24.78], [2.775, 2.665, 21.339], [4.881, 6.485, 20.731], [2.378, 9.658, 23.673], [5.402, 4.016, 15.556], [8.998, 6.159, 25.155], [0.375, 5.24, 18.243], [3.524, 0.782, 20.758], [8.088, 2.657, 21.435], [7.877, 0.892, 19.348], [2.608, 9.655, 21.589], [6.996, 8.613, 17.117], [4.388, 4.408, 17.483], [8.25, 9.538, 18.538], [9.041, 7.902, 23.195], [3.748, 9.656, 25.146], [9.041, 0.903, 23.197], [0.939, 2.659, 25.201], [3.373, 7.872, 20.953], [3.47, 2.613, 16.978], [9.104, 4.523, 17.428], [6.514, 0.91, 23.387], [3.788, 4.405, 23.19], [1.26, 4.408, 23.385], [5.041, 7.908, 24.774], [9.487, 5.903, 16.006], [7.629, 9.659, 23.68], [2.376, 2.659, 23.672], [1.824, 7.645, 19.524], [6.187, 2.658, 25.201], [10.746, 1.471, 20.387], [9.567, 8.01, 17.934], [3.51, 0.75, 15.05], [5.04, 0.907, 24.773], [10.293, 4.407, 24.779], [1.399, 2.796, 19.484], [4.299, 8.991, 19.612], [1.262, 7.907, 23.387], [6.514, 7.909, 23.389], [3.827, 4.609, 21.045], [5.041, 4.408, 24.774], [6.188, 6.158, 25.202], [9.938, 6.54, 20.306], [6.671, 2.57, 19.753], [7.722, 6.106, 21.522], [7.628, 2.659, 23.679], [3.746, 2.656, 25.143], [3.748, 6.159, 25.144], [0.941, 6.157, 25.199], [10.293, 7.907, 24.779], [1.356, 7.314, 16.93], [9.073, 0.792, 21.058], [3.79, 7.904, 23.188], [7.824, 9.714, 21.685], [9.611, 9.461, 20.036], [9.038, 4.406, 23.197], [7.628, 6.159, 23.681], [6.187, 9.66, 25.201], [6.536, 5.972, 19.61], [5.77, 4.222, 20.581], [2.024, 8.012, 14.074], [3.143, 4.221, 19.144], [4.624, 10.497, 17.415], [1.41, 10.806, 16.658], [3.29, 0.874, 16.708], [5.255, 0.916, 12.976], [3.939, 8.12, 15.943], [10.429, 2.714, 17.655], [5.334, 1.379, 20.477], [10.389, 1.274, 16.411], [6.356, 1.398, 15.584], [9.062, 8.135, 15.076], [5.97, 3.386, 18.077], [6.713, 2.953, 15.079], [9.837, 1.375, 14.826], [0.526, 4.064, 20.702], [0.962, 5.31, 14.04], [5.107, 6.211, 18.113], [7.944, 7.24, 16.19], [2.177, 4.211, 14.625], [0.442, 7.204, 14.982], [8.241, 3.402, 15.956], [2.633, 1.208, 19.059], [4.839, 8.346, 17.712], [0.544, 7.042, 18.468], [3.23, 3.683, 13.191], [9.199, 10.673, 17.103], [7.729, 5.991, 17.718], [7.316, 7.932, 19.638]]}, "run_times": ["melt and quench of 2 cells with the learned potential PET-MAD, 64 runs (173 atoms): 3,303 to 6,552 s each on 4 vCPUs (AMD EPYC).", "r²SCAN relaxation, 128 runs (173 atoms): 122 to 1,024 s each on 16 vCPUs (AMD EPYC, Intel Xeon).", "HSE06 single point, 3 runs (173 atoms): 577 to 1,211 s each on 16 vCPUs (AMD EPYC, Intel Xeon)."]}